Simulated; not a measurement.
{"formula": "BaAg2SnSe3S", "space_group": "P1", "property": "lattice thermal conductivity", "of": {"temperature_K": 600}, "method": {"name": "the phonons' Boltzmann equation with three-phonon, four-phonon and isotope scattering, and wave-like tunnelling between branches, on forces from r²SCAN+rVV10", "program": "The DFT code, phono3py 4.13 and FourPhonon 1.3, with our own scripts for the force constants", "known_error": "In our tests near 300 K, some in PBEsol, crystals that were too anharmonic for this method or had imaginary modes came out at 0.3 to 4 times the measured value."}, "notes": ["Se and S are ordered here on sites with like surroundings, over which a real sample may mix them at random. The conductivity is the ordered model's. Scattering by disorder is left out, so the disordered alloy's may be several times lower, above all where it mixes unlike masses.", "An element's sites are numbered in the order in which the structure lists them.", "Wavevectors q are in the reciprocal axes of the conventional cell.", "The values leave out spin–orbit coupling.", "The remaining notes are on the crystal's structure and ground state.", "r²SCAN+rVV10 puts Cu's and Ag's filled d levels too high, so such a compound's gap is typically 0.6 to 1.1 eV too narrow, and can close."], "caution": "Some of these results are doubtful; see the notes after them.", "values": {"conductivity_W_per_m_K": null}, "structure": {"cell": {"a": 6.548, "b": 6.554, "c": 6.588, "alpha": 114.93, "beta": 111.56, "gamma": 101.66}, "sites": [["Ag", "1a", 0, 0, 0], ["Ag", "1a", 0.3433, 0.345, 0.9649], ["Ba", "1a", 0.679, 0.1716, 0.4743], ["Sn", "1a", 0.172, 0.6846, 0.4747], ["Se", "1a", 0.2008, 0.7072, 0.8784], ["Se", "1a", 0.5437, 0.6413, 0.4636], ["Se", "1a", 0.8009, 0.3023, 0.0711], ["S", "1a", 0.156, 0.0539, 0.4882]], "relaxed_in": "r²SCAN+rVV10", "starting_structure": "a calculated one from the Open Quantum Materials Database"}, "ground_state": {"method": "r²SCAN+rVV10", "program": "dft", "energy_above_hull_meV_per_atom": 4, "magnetic_order": "none"}, "notes_on_the_results": {"notes": ["The conductivity isn't settled, since in displacements as large as thermal motion's at 600 K the cubic forces are 32.1% of the harmonic ones, and we trust force constants of the lattice at rest only up to 30%. The fitted force constants give no imaginary phonon.", "Its phonons' widths are on average 23.7% of their frequencies, counting none as over 100%, where we trust this perturbation theory only up to 8%. Without four-phonon scattering, whose calculated rates are unsure once they are so high, the mean width would be 8.0%. The solution itself came to 0.32 W/(m K), as a mean over directions. That and the figures below may be far off, and count as no values. In our tests, crystals that were too anharmonic mostly came out at 0.4 to 0.9 times their measured conductivities, but CuI at 4 times. The force constants were fitted to the forces in 296 randomly displaced supercells, with Born charges found by perturbation theory with r²SCAN.", "By direction, the solution came to 0.30 W/(m K) along a, 0.31 along b and 0.32 along c, and its principal values are 0.24, 0.29 and 0.42. The lowest lies 37° from the normal to b and c.", "The heat capacity is 1.52 MJ/(m³ K). In displacements as large as classical thermal motion's, the cubic forces are 32% of the harmonic ones. The strongest bonds set that figure, which says little of a loosely held atom. Over all the modes, most of which carry little heat, the phonons' widths are on average 23.7% of their frequencies, and would be 8.0% without four-phonon scattering. Four-phonon collisions make 37% of the scattering of those that carry the heat.", "Half of the heat is carried by phonons below 21 cm⁻¹, and nine tenths below 98, in a spectrum that reaches 349 and whose widest gap runs from 254 to 336. Half is carried by free paths of over 5.8 nm, in modes that hold 0.41% of the heat capacity. Half is carried by phonons that are faster than 1.5 km/s, and half by those that live longer than 3.7 ps. These medians follow whichever modes still carry the heat, so more scattering can raise them.", "By frequency, in steps of 20 cm⁻¹ from zero, the shares of the heat are 48, 22, 10, 4, 6, 3, 2 and 1%, with 4% above 160. By branch, counted from the lowest at each wavevector, the first 6 carry 23, 30, 17, 2, 4 and 2%, and the other 18 together 21%.", "These are the 8 modes with the largest shares of the heat on this mesh of 1,331 wavevectors, each with its number of equivalent wavevectors, its frequency, speed and lifetime, and their joint share: branch 3 at q = (1/11, 0, −1/11), ×2, 19 cm⁻¹, 3.5 km/s, 8.2 ps, 3.8%; branch 3 at q = (0, 1/11, 0), ×2, 19 cm⁻¹, 3.5 km/s, 6.0 ps, 2.9%; branch 2 at q = (0, 0, 1/11), ×2, 10 cm⁻¹, 1.7 km/s, 25 ps, 2.7%; branch 2 at q = (1/11, −1/11, 0), ×2, 10 cm⁻¹, 1.6 km/s, 21 ps, 2.0%; branch 3 at q = (1/11, −1/11, 0), ×2, 21 cm⁻¹, 3.6 km/s, 3.7 ps, 1.8%; branch 3 at q = (0, 0, 1/11), ×2, 21 cm⁻¹, 3.5 km/s, 3.8 ps, 1.8%; branch 2 at q = (1/11, 0, 0), ×2, 9 cm⁻¹, 1.8 km/s, 15 ps, 1.8%; branch 2 at q = (1/11, 0, −1/11), ×2, 11 cm⁻¹, 1.7 km/s, 14 ps, 1.6%. The modes nearest Γ also stand for the longer waves that the mesh misses, so their shares, and those of the lowest frequencies, depend on the mesh. The four-phonon rates are sampled at random, so the lifetime and share of a mode that is scattered mostly that way can be far off.", "It would be 40% higher without four-phonon scattering, the same with one isotope of each element, and the same by relaxation times, which treat every collision as resisting the flow. Tunnelling between modes gives 57% of it, or 0.18 W/(m K), which is left out of the shares of the heat above. Our own correction for the longest sound waves, which phono3py's mesh samples poorly, gives 7% of the conductivity. In grains of 100 nm, whose walls scatter every phonon, it is 0.30 W/(m K), or 94% as much. That includes 0.18 W/(m K) of tunnelling, which was calculated again with the walls' scattering added to the modes' widths. Of the heat in those grains, tunnelling aside, half is carried below 22 cm⁻¹ and nine tenths below 103, and the lowest three branches carry 67%. With tunnelling, the conductivity within such a grain is 0.28 W/(m K) along a, 0.30 along b and 0.30 along c. Tunnelling isn't calculated again for the mean values without four-phonon scattering and with one isotope of each element, but is held at 0.18 W/(m K).", "By the fitted force constants, the lowest optical mode at Γ is 36 cm⁻¹, with 55% of its kinetic energy on Ag (47% on Ag1), 26% on Ba and 17% on Se; and the lowest mode of the waves that double the cell, at q = (1/2, 1/2, 0), is 29 cm⁻¹, with 56% of its kinetic energy on Ag (37% on Ag1 and 19% on Ag2) and 31% on Se (13% on Se1 and 11% on Se3). Under 40 cm⁻¹ the fit can be off by tens of cm⁻¹, and can hide a weak instability. A mode can be low because its atoms are heavy, so these shares needn't show which atom is held most loosely.", "At 600 K its phonons are strongly damped. Heat then also shifts their frequencies, which is left out, and can change the value by a third or more.", "A separate calculation of its harmonic spectrum, by frozen waves, found no imaginary mode at its own wavevectors."]}, "run_times": {"this_property": ["Drawing of randomly displaced supercells: 2 s on 4 vCPUs (AMD EPYC).", "r²SCAN+rVV10 single point, 300 runs: from 12 s (24 atoms, 24 k-points) to 92 s (40 atoms, 72 k-points) on 16 vCPUs, summing to 2.0 h.", "r²SCAN DFPT permittivity and Born charges with their ground state (8 atoms, 6×6×6 k-mesh, further k-points of its own for the field's response): 2.2 min on 16 vCPUs (AMD EPYC).", "phono3py and FourPhonon, phonon Boltzmann transport with three-phonon scattering and randomly sampled four-phonon processes, after a fit of force constants to given forces (8 atoms, 1,331 three-phonon q-points): 13 min on 16 vCPUs (AMD EPYC).", "Together these used 36 vCPU-hours."]}}